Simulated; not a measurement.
{"formula": "Rb3V5O14", "space_group": "P31m", "property": "effective masses", "method": {"name": "r²SCAN without spin–orbit coupling or phonons, as the bare bands' conductivity masses, averaged over each edge's carriers at 300 K", "program": "The DFT code and BoltzTraP2 26.3.1", "known_error": "We have no test on bands as narrow as its holes', whose masses depend strongly on the functional, and whose real carriers often hop as small polarons, while in our tests the electrons' masses of 12 semiconductors were 8% off HSE06's."}, "notes": ["A carrier's mass is the harmonic mean over directions.", "The distance to the next band is the least at one k-point, among the states within 0.1 eV of the edge.", "Values are capped at 50 mₑ. A heavier mass is only rough, and the interpolation's noise can make it far too light.", "The remaining notes are on the crystal's structure and ground state.", "In our tests on thirteen oxides of pentavalent V, the gap in r²SCAN was from 13% narrower than the measured one to 30% wider, and more often wider."], "values": {"electron_mass_mₑ": 2.2, "electron_masses_by_direction_mₑ": {"in the ab plane": 1.4, "along c": "over 50"}, "electron_density_of_states_mass_mₑ": 6.2, "effective_density_of_conduction_states_at_300_K_per_cm3": 3.9e+20, "conduction_bottom_at": "Γ", "distance_to_the_next_conduction_band_eV": 0.0, "hole_mass_mₑ": 3.8, "hole_masses_by_direction_mₑ": {"in the ab plane": 2.6, "along c": "over 50"}, "hole_density_of_states_mass_mₑ": 11, "effective_density_of_valence_states_at_300_K_per_cm3": 9.2e+20, "valence_top_at": "L", "distance_to_the_next_valence_band_eV": 0.01}, "structure": {"cell": {"a": 8.657, "c": 5.373}, "sites": [["Rb", "3c", 0.3855, 0, 0], ["V", "2b", "1/3", "2/3", 0.4774], ["V", "3c", 0.7701, 0, 0.4939], ["O", "2b", "1/3", "2/3", 0.7801], ["O", "3c", 0.1676, 0, 0.4336], ["O", "3c", 0.7461, 0, 0.789], ["O", "6d", 0.1688, 0.7081, 0.3667]], "relaxed_in": "r²SCAN", "starting_structure": "a measured one from the Crystallography Open Database"}, "ground_state": {"method": "r²SCAN", "program": "dft", "energy_above_hull_meV_per_atom": 0, "magnetic_order": "none"}, "notes_on_the_results": {"notes": ["Electrons, whose edge lies at Γ: 1.44 mₑ in the ab plane and 180 along c, with a harmonic mean of 2.16. Their density-of-states mass, with all bands and valleys, is 6.24 mₑ. Two bands meet at the edge.", "Holes, whose edge lies at L: 2.57 mₑ in the ab plane and 250 along c, with a harmonic mean of 3.83. Their density-of-states mass, with all bands and valleys, is 11.0 mₑ. At the edge's own wavevector, the next band lies 0.28 eV lower. Among the states within 0.1 eV of the edge, that vertical distance falls to about 0.01 eV."]}, "run_times": {"this_property": ["r²SCAN single point with band energies, 5 runs (22 atoms, 45 k-points): from 12 s (bands at 31 k-points) to 55 s (bands at 320 k-points) on 16 vCPUs (AMD EPYC), summing to 2.9 min.", "r²SCAN single point with band energies (22 atoms, 45 k-points, bands at 11 k-points): 56 s on 4 vCPUs (Intel Xeon).", "BoltzTraP2, band interpolation and Boltzmann transport (22 atoms, 7 bands, 440 irreducible k-points): 19 s on 4 vCPUs (Intel Xeon).", "Together these used 51 vCPU-minutes."]}}